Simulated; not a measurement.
{"formula": "V4MoSb4", "space_group": "I4/m", "property": "altermagnetism and spin splitting", "method": {"name": "r²SCAN", "program": "dft", "known_error": "Its classing of a given order agreed with a second analysis for all 137 antiferromagnets in our tests, so it is as sure as the calculated order and structure."}, "notes": ["The values leave out spin–orbit coupling.", "The remaining notes are on the crystal's structure and ground state.", "r²SCAN can give a metal moments that are too large, or that the real one lacks, and can choose the wrong order."], "structure": {"cell": {"a": 10.113, "c": 3.444}, "sites": [["V", "8h", 0.3166, 0.3895, 0], ["Mo", "2a", 0, 0, 0], ["Sb", "8h", 0.067, 0.287, 0]], "relaxed_in": "r²SCAN", "starting_structure": "a calculated one, made by putting other elements into a structure from the Materials Project or the Crystallography Open Database and relaxing it with the learned potential PET-OMat"}, "values": {"is_altermagnet": false, "largest_spin_moment_within_a_sphere_μB": 1.45, "best_other_order_less_best_altermagnet_meV_per_magnetic_atom": -60}, "ground_state": {"method": "r²SCAN", "program": "dft", "energy_above_hull_meV_per_atom": 60, "magnetic_order": "antiferromagnetic"}, "notes_on_the_results": {"notes": ["In the calculated order, spins are parallel out to 3.44 Å, and opposed in all of the V–V pairs at 3.57 Å and in none at 4.33 Å. The real crystal's pattern can be another.", "It isn't an altermagnet, since a translation takes one spin's atoms to the other's, which makes the two spins' bands the same at every k-point. Of the orders that were searched, the best altermagnet lies 60 meV per V higher. That compares the best order of each sort on the structure and k-points of the search's rougher runs, and so leaves out what each gains by relaxing."]}}